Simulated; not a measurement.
{"material": "amorphous SiO₂/largely crystalline HfO₂ with an oxide layer of 75% Pm and 25% W", "family": "dipole layers between amorphous silica and largely crystalline hafnia", "design": {"dopant": "W", "codopant": "Pm", "share": 75}, "added_cations_1e14_per_cm2": {"Pm": 5.44, "W": 1.81}, "method": "Learned potentials made this structure. NEP89 quenched the two films, and PET-MAD relaxed them, and then, with every mass set to 25 u, melted the middle of the stack at 5000 K, held it at 3200 K for 4.5 ps, cooled it to 1400 K in 9 ps and then to 100 K, and relaxed it. r²SCAN in our DFT code at 500 eV (PAW, Γ point, dipole correction) then relaxed it for up to 12 steps, towards 0.12 eV/Å. Atoms tagged 0 stayed where the potentials put them, and those tagged 2 moved as one body. The undoped stacks' and crystalline oxides' values were calculated beforehand in our DFT code, with the same PAW files. A threshold shift is the vacuum step of a blank, which is the same stack with a layer of HfO₂, less this stack's. The learned potential is poor for open 4f shells, so it melted La in place of Pm, and only the DFT relaxation tells the two apart. There Pm is trivalent, with its 4f electrons held in the core, so their levels are left out of the gap.", "check_against_measurements": "This method missed its check: for six elements, differences between mean shifts were 0.32 V off, where 0.25 was allowed and predicting no change gives 0.44. That supports a large change's direction, and not its size. The other quantities are unchecked. No measured shift was compared for Pm. No measured shift was compared for W.", "limits": "There is no silicon channel, gate metal or fixed charge, and the layer was put at the interface by hand. The potentials have no explicit long-range electrostatics. PET-MAD's energies favour large dipoles more than r²SCAN's do, so it probably exaggerates differences between layers. The slab's free faces can set its gap. The melt's height is fixed by an assumed volume for each oxide, which the added thickness mostly repeats.", "note": "This is one small glass. Its step scatters from glass to glass by 0.6 to 1.2 V, depending on the layer, so only the mean of many is a prediction. A state's shares are as our DFT code divides it among the atoms, and another division would give other shares.", "caution": "Some of these results are doubtful; see the notes after them.", "zero_of_the_shifts": "The blank only adds HfO₂ to HfO₂, which should shift nothing, yet its vacuum step lies 0.26 ± 0.05 V from that of the stack with no layer, for an unknown cause. So the zero of these shifts is unsure by about that much, and those from the blank were mostly more negative than the measured ones.", "threshold_shift_of_all_cells_V": {"mean": -0.418, "standard_error": 0.075, "cells": 128, "mean_from_the_stack_with_no_layer": -0.153}, "r2SCAN": {"vacuum_step_hafnia_less_silica_eV": -2.213, "slab_gap_eV": 2.157, "highest_filled_state_shares": {"O": 0.95, "Si": 0.02, "Hf": 0.0, "Pm": 0.02, "W": 0.0}, "lowest_empty_state_shares": {"O": 0.37, "Si": 0.0, "Hf": 0.05, "Pm": 0.0, "W": 0.57}, "threshold_shift_V": 0.923, "largest_force_left_eV_per_angstrom": 0.092, "dopants": {"Pm": {"effective_coordination_number": 5.07, "oxygen_bond_angstrom": 2.343, "share_of_its_oxygens_on_Si": 0.52, "share_of_its_oxygens_on_Hf": 0.48}, "W": {"effective_coordination_number": 4.8, "oxygen_bond_angstrom": 1.863, "share_of_its_oxygens_on_Si": 0.0, "share_of_its_oxygens_on_Hf": 0.9}}, "Si_O_Si_bridges": 42, "oxygens_on_one_Si": 12, "O_O_bonds": 0}, "structure_from_the_learned_potentials": {"cell_angstrom": [10.5, 10.5, 30.0], "elements": "O O O Si O Si Si Si Si O O O Si O O Si O O Si O Si O O Si O Si O Si O Si O O O O O Si O O Si O Si O O O O O O Si O O O O O O O Si O Si Si Si Si O Si O O O O O Si O O O O Hf O Hf Hf O O O O O O O O O Hf Hf O O O Hf O Hf O O O O Hf O Hf O O O Hf O Hf Hf O O O O Hf Hf Hf O Hf Hf O Hf O O O Hf Hf Hf O O O Hf O Hf O O O O O O O O Hf O O O O O Pm O W O O O W Pm Pm O O O O Pm Pm O O O Pm O O", "tags": "10100111100101111100001100001000111111010101001000010001111010110101010022122122122221112121112222212211211121221221111211112212122111212111122211111111111111111111111", "positions_angstrom": [[10.256, 2.832, 11.851], [8.64, 5.703, 7.77], [3.311, 8.224, 10.702], [5.654, 4.928, 6.96], [6.681, 10.021, 9.069], [5.712, 0.798, 9.314], [0.149, 4.384, 12.124], [2.068, 3.016, 13.775], [1.804, 4.971, 9.463], [6.353, 4.644, 8.406], [8.553, 8.902, 7.651], [3.516, 3.453, 14.293], [1.719, 0.686, 8.75], [2.302, 2.393, 12.241], [0.393, 8.455, 11.838], [5.333, 6.94, 17.466], [4.352, 10.443, 9.725], [5.241, 8.442, 16.791], [2.967, 1.622, 6.181], [2.766, 3.223, 5.87], [8.082, 9.222, 9.149], [2.188, 3.916, 8.239], [7.74, 7.804, 9.864], [0.983, 1.893, 11.37], [8.873, 7.211, 5.622], [7.969, 4.474, 8.616], [9.904, 9.843, 5.61], [2.728, 4.519, 6.824], [6.043, 1.753, 10.549], [0.227, 0.651, 6.151], [0.451, 7.987, 6.992], [4.494, 1.259, 5.688], [6.745, 6.138, 11.525], [9.345, 9.83, 9.986], [8.225, 4.407, 10.203], [3.611, 7.186, 9.493], [1.45, 1.891, 9.837], [1.106, 4.406, 13.49], [8.563, 2.838, 6.228], [0.482, 0.42, 11.776], [8.208, 5.837, 6.199], [8.85, 2.289, 14.258], [2.876, 1.287, 7.776], [7.24, 3.928, 12.803], [8.455, 3.114, 7.842], [5.592, 3.574, 6.094], [7.445, 3.967, 15.692], [9.53, 8.482, 6.438], [0.432, 0.506, 7.767], [6.58, 5.996, 6.151], [1.726, 0.815, 5.489], [3.178, 5.684, 9.92], [4.114, 5.325, 7.085], [0.811, 6.047, 8.778], [7.326, 1.817, 5.813], [0.281, 9.589, 10.747], [5.24, 7.109, 9.388], [4.314, 9.456, 11.076], [6.349, 7.411, 10.565], [1.43, 6.865, 7.526], [7.499, 3.122, 14.281], [1.761, 5.754, 6.375], [7.856, 4.962, 11.701], [1.091, 4.602, 10.838], [8.563, 4.352, 5.543], [5.739, 8.668, 11.396], [5.712, 1.647, 7.927], [1.293, 1.923, 14.617], [5.797, 2.002, 6.356], [1.512, 9.846, 9.665], [2.737, 7.598, 8.156], [9.898, 2.016, 5.847], [8.097, 3.051, 22.697], [9.571, 10.05, 24.082], [4.171, 4.823, 20.354], [9.572, 3.05, 24.082], [1.733, 8.3, 22.979], [6.674, 8.287, 20.859], [0.366, 4.798, 24.45], [2.846, 6.55, 22.694], [4.202, 1.355, 20.549], [5.567, 6.552, 22.5], [8.425, 1.301, 24.51], [3.174, 4.8, 24.508], [8.095, 6.553, 22.698], [2.816, 9.693, 14.759], [5.499, 3.142, 20.338], [3.466, 9.8, 16.506], [0.366, 8.3, 24.453], [5.168, 0.495, 16.496], [5.566, 10.05, 22.501], [5.224, 10.011, 20.426], [1.497, 6.439, 18.928], [0.01, 6.555, 20.354], [0.32, 3.049, 22.494], [5.614, 1.299, 24.457], [2.848, 3.05, 22.694], [8.426, 8.302, 24.511], [4.32, 3.049, 24.084], [0.966, 9.451, 18.748], [6.984, 1.301, 22.986], [3.173, 1.301, 24.507], [1.368, 4.772, 20.833], [10.25, 4.634, 16.599], [6.985, 4.801, 22.984], [9.319, 2.764, 18.541], [2.594, 8.204, 19.18], [10.486, 10.009, 20.428], [0.317, 10.049, 22.495], [6.627, 4.852, 20.851], [0.318, 6.55, 22.495], [8.427, 4.802, 24.51], [7.941, 8.42, 19.218], [6.982, 8.301, 22.987], [1.736, 4.798, 22.979], [9.096, 10.095, 18.891], [2.662, 4.751, 18.997], [10.27, 8.777, 17.135], [6.643, 2.981, 18.706], [4.317, 10.049, 24.085], [1.433, 8.268, 20.884], [6.722, 1.359, 20.827], [9.386, 4.899, 20.112], [5.385, 6.509, 20.434], [1.734, 1.3, 22.978], [9.571, 6.55, 24.082], [5.598, 5.655, 16.594], [5.615, 4.799, 24.454], [2.891, 4.635, 17.048], [4.318, 6.548, 24.084], [5.57, 3.049, 22.5], [7.954, 1.356, 19.132], [9.354, 8.293, 20.736], [6.534, 10.056, 18.896], [3.173, 8.3, 24.506], [4.176, 8.231, 20.581], [0.366, 1.301, 24.45], [1.648, 0.993, 20.578], [3.995, 2.868, 18.714], [9.444, 7.142, 18.504], [10.412, 3.198, 20.317], [2.845, 10.05, 22.695], [8.094, 10.051, 22.698], [5.614, 8.3, 24.46], [8.017, 8.714, 17.041], [9.359, 5.331, 12.294], [8.285, 4.914, 17.749], [7.132, 9.979, 14.763], [2.832, 1.444, 19.149], [6.088, 2.295, 14.373], [1.54, 2.955, 19.042], [0.157, 7.736, 15.519], [6.815, 10.078, 16.418], [4.879, 1.958, 12.452], [10.038, 2.186, 16.15], [7.805, 0.996, 16.979], [10.388, 10.364, 16.056], [2.496, 1.027, 17.409], [2.356, 8.252, 17.116], [4.979, 3.376, 16.257], [1.367, 5.817, 15.76], [6.551, 6.891, 18.657], [3.63, 10.092, 18.981], [9.486, 1.371, 20.644], [0.772, 9.65, 13.922], [4.103, 6.7, 18.567], [3.964, 10.407, 12.296]]}, "structure_after_r2SCAN": {"cell_angstrom": [10.5, 10.5, 30.0], "elements": "O O O Si O Si Si Si Si O O O Si O O Si O O Si O Si O O Si O Si O Si O Si O O O O O Si O O Si O Si O O O O O O Si O O O O O O O Si O Si Si Si Si O Si O O O O O Si O O O O Hf O Hf Hf O O O O O O O O O Hf Hf O O O Hf O Hf O O O O Hf O Hf O O O Hf O Hf Hf O O O O Hf Hf Hf O Hf Hf O Hf O O O Hf Hf Hf O O O Hf O Hf O O O O O O O O Hf O O O O O Pm O W O O O W Pm Pm O O O O Pm Pm O O O Pm O O", "tags": "10100111100101111100001100001000111111010101001000010001111010110101010022122122122221112121112222212211211121221221111211112212122111212111122211111111111111111111111", "positions_angstrom": [[10.182, 2.787, 11.811], [8.64, 5.703, 7.77], [3.316, 8.222, 10.713], [5.654, 4.928, 6.96], [6.681, 10.021, 9.069], [5.712, 0.798, 9.31], [0.092, 4.339, 12.076], [1.983, 3.005, 13.781], [1.793, 4.965, 9.46], [6.353, 4.644, 8.406], [8.553, 8.902, 7.651], [3.503, 3.37, 14.092], [1.719, 0.686, 8.75], [2.157, 2.265, 12.298], [0.268, 8.284, 11.594], [5.022, 6.557, 17.088], [4.352, 10.439, 9.728], [4.93, 8.068, 16.435], [2.967, 1.622, 6.181], [2.766, 3.223, 5.87], [8.082, 9.222, 9.149], [2.188, 3.916, 8.239], [7.75, 7.809, 9.872], [0.875, 1.785, 11.388], [8.873, 7.211, 5.622], [7.969, 4.474, 8.616], [9.904, 9.843, 5.61], [2.728, 4.519, 6.824], [6.009, 1.782, 10.526], [0.227, 0.651, 6.151], [0.451, 7.987, 6.992], [4.494, 1.259, 5.688], [6.742, 6.138, 11.51], [9.33, 9.889, 9.935], [8.222, 4.387, 10.197], [3.605, 7.188, 9.498], [1.415, 1.842, 9.875], [1.052, 4.403, 13.449], [8.563, 2.838, 6.228], [0.416, 0.288, 11.777], [8.208, 5.837, 6.199], [8.632, 1.988, 13.958], [2.876, 1.287, 7.776], [7.135, 3.87, 12.728], [8.455, 3.114, 7.842], [5.592, 3.574, 6.094], [7.288, 3.543, 15.554], [9.53, 8.482, 6.438], [0.432, 0.506, 7.767], [6.58, 5.996, 6.151], [1.726, 0.815, 5.489], [3.158, 5.687, 9.939], [4.114, 5.325, 7.085], [0.811, 6.047, 8.778], [7.326, 1.817, 5.813], [0.258, 9.535, 10.634], [5.233, 7.103, 9.381], [4.328, 9.452, 11.081], [6.347, 7.41, 10.55], [1.43, 6.865, 7.526], [7.312, 2.859, 14.057], [1.761, 5.754, 6.375], [7.803, 4.922, 11.682], [1.06, 4.57, 10.82], [8.563, 4.352, 5.543], [5.745, 8.658, 11.392], [5.712, 1.647, 7.927], [1.18, 2.113, 14.796], [5.797, 2.002, 6.356], [1.523, 9.815, 9.623], [2.737, 7.598, 8.156], [9.898, 2.016, 5.847], [7.684, 2.628, 22.304], [9.158, 9.627, 23.689], [3.788, 4.386, 19.961], [9.159, 2.627, 23.689], [1.32, 7.877, 22.586], [6.276, 7.863, 20.485], [-0.047, 4.375, 24.057], [2.433, 6.127, 22.301], [3.818, 0.924, 20.169], [5.154, 6.129, 22.108], [8.012, 0.878, 24.118], [2.761, 4.377, 24.116], [7.682, 6.13, 22.305], [2.362, 9.37, 14.413], [5.109, 2.716, 19.941], [3.103, 9.408, 16.119], [-0.047, 7.878, 24.06], [4.765, 0.142, 16.127], [5.153, 9.628, 22.108], [4.824, 9.57, 20.039], [1.138, 5.997, 18.486], [-0.362, 6.151, 19.939], [-0.093, 2.626, 22.101], [5.201, 0.877, 24.064], [2.435, 2.628, 22.301], [8.013, 7.88, 24.118], [3.907, 2.626, 23.691], [0.558, 8.936, 18.299], [6.57, 0.879, 22.593], [2.76, 0.878, 24.114], [0.969, 4.376, 20.446], [9.944, 4.327, 16.446], [6.572, 4.378, 22.591], [8.946, 2.379, 18.171], [2.25, 7.754, 18.755], [10.126, 9.575, 20.019], [-0.096, 9.626, 22.102], [6.236, 4.426, 20.47], [-0.095, 6.128, 22.102], [8.014, 4.38, 24.117], [7.556, 8.004, 18.871], [6.568, 7.879, 22.594], [1.322, 4.376, 22.586], [8.713, 9.692, 18.527], [2.301, 4.294, 18.597], [9.723, 8.561, 16.744], [6.269, 2.61, 18.324], [3.904, 9.627, 23.692], [1.051, 7.842, 20.474], [6.342, 0.959, 20.439], [8.998, 4.489, 19.763], [5.01, 6.077, 20.037], [1.321, 0.878, 22.585], [9.158, 6.128, 23.689], [5.351, 5.294, 16.209], [5.202, 4.377, 24.062], [2.632, 4.304, 16.692], [3.905, 6.126, 23.692], [5.156, 2.627, 22.107], [7.574, 0.97, 18.749], [8.97, 7.888, 20.374], [6.149, 9.644, 18.536], [2.76, 7.877, 24.114], [3.78, 7.788, 20.215], [-0.048, 0.878, 24.057], [1.259, 0.535, 20.175], [3.628, 2.413, 18.286], [9.032, 6.712, 18.156], [10.032, 2.786, 19.933], [2.432, 9.628, 22.302], [7.681, 9.628, 22.305], [5.2, 7.877, 24.067], [7.608, 8.33, 16.694], [9.3, 5.274, 12.306], [7.977, 4.543, 17.504], [6.732, 9.581, 14.421], [2.455, 1.012, 18.76], [5.88, 2.082, 14.104], [1.175, 2.527, 18.681], [-0.2, 7.488, 15.213], [6.392, 9.704, 16.072], [4.644, 1.985, 12.249], [9.707, 1.964, 15.862], [7.418, 0.599, 16.635], [9.966, 10.13, 15.68], [2.036, 0.528, 17.076], [2.206, 7.735, 16.708], [4.801, 3.099, 15.974], [1.014, 5.601, 15.705], [6.223, 6.467, 18.294], [3.257, 9.653, 18.605], [9.114, 0.956, 20.254], [0.337, 9.205, 13.685], [3.807, 6.286, 18.202], [3.986, 10.409, 12.296]]}, "notes_on_the_results": {"known_limit": "Where our DFT code holds a lanthanide's 4f shell in the core, it uses pslibrary's PAW files with an added f projector. That projector was set by agreement with VASP, so a repeat in VASP isn't wholly independent. "}, "run_times": ["melt and quench of 2 cells with the learned potential PET-MAD, 64 runs (167 atoms): 3,200 to 5,192 s each on 4 vCPUs (AMD EPYC, Intel Xeon).", "r²SCAN relaxation in our DFT code, 128 runs (167 atoms): 168 to 844 s each on 16 vCPUs (AMD EPYC, Intel Xeon).", "HSE06 single point in our DFT code, 4 runs (167 atoms): 476 to 1,114 s each on 16 vCPUs (AMD EPYC, Intel Xeon)."]}